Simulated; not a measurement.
{"formula": "IrZnGa2", "space_group": "Cmcm", "property": "relaxed structure and formation energy", "method": {"name": "r²SCAN", "program": "our DFT code", "known_error": "On alloys and other crystals with few anions or none in our tests, it missed measured formation enthalpies by 0.05 eV per atom and volumes by 1.5% on average. Its competing phases and elements may have used any of our builds. Put on one zero, their energies agreed within 0.13 meV per atom in nine of ten, but about one magnetic run in fifty ended in another state."}, "notes": ["A learned potential took the relaxation's first steps, and DFT finished it. No distortion of lower symmetry was looked for, except any that an order of spins or orbitals brings, so the crystal may be unstable against one.", "The values with spin–orbit coupling rest on a further run, with no atom moved. All the others leave it out. In our tests on six compounds, our DFT code and VASP differed by 0.01 eV per atom on average in the coupling's effect on the formation energy.", "The hull is built from a list of measured and predicted phases of these elements, in the same method. Most of those were relaxed by a learned potential and then loosely by DFT, which in a few left the potential's cell as it was.", "In our tests the cohesive energies of 22 transition metals missed by 0.4 eV per atom on average, and a compound carries its elements' errors in proportion.", "The states at the Fermi level are averaged over about 0.1 eV.", "The formation energy is relative to fcc Ir, hcp Zn and α-Ga."], "structure": {"cell": {"a": 3.097, "b": 9.484, "c": 8.234}, "sites": [["Ir", "4c", 0, 0.2384, 0.25], ["Zn", "4c", 0, 0.9625, 0.25], ["Ga", "8f", 0, 0.3657, 0.5325]], "relaxed_in": "r²SCAN", "before_relaxation": {"source": "a calculated one from the Alexandria database", "space_group": "Cmcm", "cell": {"a": 3.126, "b": 9.61, "c": 8.312}, "sites": [["Ir", "4c", 0, 0.2391, 0.25], ["Zn", "4c", 0, 0.9631, 0.25], ["Ga", "8f", 0, 0.3656, 0.5326]]}}, "values": {"formation_energy_eV_per_atom": -0.337, "energy_above_hull_meV_per_atom": 96, "cohesive_energy_eV_per_atom": 3.91, "band_gap_eV": 0.0, "states_at_fermi_level_per_eV_per_atom": 0.35, "unenhanced_sommerfeld_coefficient_mJ_per_K2_per_mol_of_atoms": 0.82, "density_g_per_cm3": 10.91, "volume_Å3_per_atom": 15.11, "magnetic_order": "none", "formation_energy_with_spin_orbit_eV_per_atom": -0.326, "band_gap_with_spin_orbit_eV": 0.0, "states_at_fermi_level_with_spin_orbit_per_eV_per_atom": 0.33, "dimensions_of_bonding": 3, "is_polar": false, "nearest_neighbours_Å": {"Ir–Ga": 2.56, "Ir–Zn": 2.62}, "neighbours": {"Ir": "6 Ga (4 at 2.56 and 2 at 2.62 Å), 3 Zn (1 at 2.62 and 2 at 2.63 Å) and 2 Ir at 3.10 Å", "Zn": "3 Ir (1 at 2.62 and 2 at 2.63 Å), 8 Ga (4 at 2.87 and 4 at 2.94 Å) and 2 Zn at 3.10 Å", "Ga": "3 Ir (2 at 2.56 and 1 at 2.62 Å), 5 Ga (1 at 2.60, 2 at 2.74 and 2 at 3.10 Å) and 4 Zn (2 at 2.87 and 2 at 2.94 Å) [anticuboctahedron]"}, "lowest_mixture_of_other_formulas": [{"formula": "Ir4Ga9", "space_group": "I4_1/acd", "share_of_atoms": 0.722, "formation_energy_eV_per_atom": -0.486, "structure_is_by_analogy": true}, {"formula": "Ir3Zn22", "space_group": "C2/m", "share_of_atoms": 0.163, "formation_energy_eV_per_atom": -0.185, "structure_is_by_analogy": true}, {"formula": "IrZn13", "space_group": "C2/m", "share_of_atoms": 0.114, "formation_energy_eV_per_atom": -0.122, "structure_is_by_analogy": true}], "energy_above_that_mixture_meV_per_atom": 58}, "notes_on_the_results": {"notes": ["The crystal lies 96 meV per atom above another structure of this formula, one from our own calculations in space group P4_2/mnm. That structure has a formation energy of −0.432 eV per atom and 17.5 Å³ per atom, and is listed with 16 atoms in its primitive cell. On its own mesh of k-points, that structure's gap is 0.1 eV in r²SCAN (a full calculation, which looks between those k-points, may find it up to 1 eV narrower, or closed).", "No lower state came from starting with parallel or opposed spins."]}, "run_times": {"relaxation_and_ground_state": ["The learned potential PET-MAD, first guess at the structure, which DFT may not use (8 atoms): 14 s on 4 vCPUs (AMD EPYC).", "Our DFT code, r²SCAN single point, 7 runs (8 atoms): from 8 s (80 k-points, spin-polarised) to 19 s (288 k-points, spin-polarised, light settings) on 4 vCPUs (AMD EPYC), summing to 99 s.", "Our DFT code, r²SCAN single point, 4 runs (16 atoms, 144 k-points, spin-polarised, light settings): 10 to 12 s each on 16 vCPUs (AMD EPYC), summing to 44 s.", "Our DFT code, r²SCAN relaxation (8 atoms, 288 k-points, 6 steps): 10 s on 16 vCPUs (AMD EPYC).", "Our DFT code, r²SCAN single point with band energies (8 atoms, 432 k-points, bands at 318 k-points): 9 s on 16 vCPUs (AMD EPYC).", "Our DFT code, r²SCAN single point with density of states (8 atoms, 192 k-points, 1,536-point k-mesh for the density of states): 8 s on 16 vCPUs (AMD EPYC).", "Our DFT code, r²SCAN+SOC single point with density of states (8 atoms, 192 k-points, 1,536-point k-mesh for the density of states): 26 s on 16 vCPUs (AMD EPYC).", "Together these used 33 vCPU-minutes."]}}